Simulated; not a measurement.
{"formula": "LuCu2In", "space_group": "Fm-3m", "property": "relaxed structure and formation energy", "method": {"name": "r²SCAN", "program": "our DFT code", "known_error": "On alloys and other crystals with few anions or none in our tests, it missed measured formation enthalpies by 0.05 eV per atom and volumes by 1.5% on average. Its competing phases and elements may have used one too. Put on one zero, their energies agreed within 0.13 meV per atom in nine of ten, but about one magnetic run in fifty ended in another state."}, "notes": ["A learned potential took the relaxation's first steps, and DFT finished it. No distortion of lower symmetry was looked for, except any that an order of spins or orbitals brings, so the crystal may be unstable against one.", "The hull is built from a list of measured and predicted phases of these elements, in the same method. Most of those were relaxed by a learned potential and then loosely by DFT, which in a few left the potential's cell as it was.", "In our tests the cohesive energies of 22 transition metals missed by 0.4 eV per atom on average, and a compound carries its elements' errors in proportion.", "The states at the Fermi level are averaged over about 0.1 eV.", "The formation energy is relative to hcp Lu (ferromagnetic in r²SCAN, unlike the real metal; the moments lower it by about 25 meV per atom), fcc Cu and tetragonal In."], "structure": {"cell": {"a": 6.492}, "sites": [["Lu", "4a", 0, 0, 0], ["Cu", "8c", 0.25, 0.25, 0.25], ["In", "4b", 0.5, 0.5, 0.5]], "relaxed_in": "r²SCAN", "before_relaxation": {"source": "a measured one from the Crystallography Open Database", "space_group": "Fm-3m", "cell": {"a": 6.509}, "sites": [["Lu", "4a", 0, 0, 0], ["Cu", "8c", 0.25, 0.25, 0.25], ["In", "4b", 0.5, 0.5, 0.5]]}}, "values": {"formation_energy_eV_per_atom": -0.347, "energy_above_hull_meV_per_atom": 39, "cohesive_energy_eV_per_atom": 3.98, "band_gap_eV": 0.0, "states_at_fermi_level_per_eV_per_atom": 0.33, "unenhanced_sommerfeld_coefficient_mJ_per_K2_per_mol_of_atoms": 0.77, "density_g_per_cm3": 10.12, "volume_Å3_per_atom": 17.1, "magnetic_order": "none", "dimensions_of_bonding": 3, "is_polar": false, "nearest_neighbours_Å": {"Cu–In": 2.81, "Lu–Cu": 2.81}, "neighbours": {"Lu": "8 Cu at 2.81 Å and 6 In at 3.25 Å", "Cu": "4 Lu at 2.81 Å, 4 In at 2.81 Å and 6 Cu at 3.25 Å", "In": "8 Cu at 2.81 Å and 6 Lu at 3.25 Å"}, "lowest_mixture_of_other_formulas": [{"formula": "LuCu4In", "space_group": "F-43m", "share_of_atoms": 0.5, "formation_energy_eV_per_atom": -0.312, "structure_is_by_analogy": true}, {"formula": "LuCuIn", "space_group": "P-62m", "share_of_atoms": 0.5, "formation_energy_eV_per_atom": -0.459, "structure_is_by_analogy": true}], "energy_above_that_mixture_meV_per_atom": 39}, "measured": ["Measured at an unlisted temperature: a = 6.509 Å (Dopovidi Akademii Nauk Ukrains'koi RSR, Seriya B: Geologichni, Khimichni ta Biologichni Nauki, page 34, 1984; COD 1524628). The relaxed volume is 0.8% smaller.", "Measured: volume 17.24 Å³/atom (diffraction)."], "notes_on_the_results": {"notes": ["An estimate puts this formula's other structure higher. It rests on a stored DFT result in VASP's r²SCAN, shifted by a fit to the scale of our DFT code's r²SCAN. Only the shift depends on a structure that a learned potential relaxed. The nearest is in space group P6_3/mmc, and is estimated to lie about 5 meV per atom higher.", "The relaxed crystal is itself among the listed phases, one from the Materials Project, and the Materials Project or the COD lists a sample in its space group.", "No lower state came from starting with parallel spins."]}, "run_times": {"relaxation_and_ground_state": ["The learned potential PET-MAD, first guess at the structure, which DFT may not use (4 atoms): 16 s on 4 vCPUs (AMD EPYC).", "Our DFT code, r²SCAN single point, 4 runs (4 atoms): from 4 s (8×8×8 k-mesh, light settings) to 13 s (5×5×5 k-mesh, spin-polarised) on 4 vCPUs, summing to 34 s.", "Our DFT code, r²SCAN relaxation, 2 runs (4 atoms): 8 s (8×8×8 k-mesh, 2 steps) and 12 s (15×15×15 k-mesh, 4 steps) on 4 vCPUs (AMD EPYC).", "Our DFT code, r²SCAN single point with band energies (4 atoms, 9×9×9 k-mesh, bands at 108 k-points): 8 s on 4 vCPUs (AMD EPYC).", "Together these used 5.2 vCPU-minutes."]}}